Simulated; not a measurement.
{"formula": "Y3Pd3Ga8", "space_group": "Immm", "property": "optical response and colour of a metal", "method": {"name": "r²SCAN", "program": "dft", "known_error": "In our tests on 21 metals, its reflectance near 633 nm missed the measured one by 4 percentage points in the median, but by 19 to 28 in copper, TiN and AuAl₂, and in an earlier test by 38 in VN."}, "notes": ["The spectrum is that of independent particles, without local fields or spin–orbit coupling. The free electrons' damping isn't calculated, but taken as 0.1 eV. The transitions between bands are smeared by 0.1 eV, and their lifetimes, which would smooth peaks and dips, are left out.", "A reflectance is a flat surface's at normal incidence, and the colour is that of its mirror reflection in daylight. They and ε are means over polarisations. The film is free-standing and has that mean ε, and the sunlight is AM1.5G. The sphere is far smaller than the wavelength, and a value for a range is a mean over photon energy.", "The lowest plasmon is taken as the first energy at which ε₁ rises through zero with an ε₂ under 2, or under 5 if that zero is sharp. The strongest peak of energy loss can lie far higher. Over 8 eV ε₁ often grazes zero, so the plasmon can be many eV wide, and another zero could have counted. Its energy hasn't been tested against measurement."], "structure": {"cell": {"a": 4.195, "b": 9.809, "c": 12.266}, "sites": [["Y", "2a", 0, 0, 0], ["Y", "4i", 0, 0, 0.3171], ["Pd", "2d", 0.5, 0, 0.5], ["Pd", "4h", 0, 0.2133, 0.5], ["Ga", "8l", 0, 0.2808, 0.129], ["Ga", "8l", 0, 0.3712, 0.3344]], "relaxed_in": "r²SCAN", "starting_structure": "a calculated one from the Alexandria database"}, "values": {"unscreened_plasma_energy_of_free_electrons_eV": 3.17, "least_unscreened_plasma_energy_over_polarisations_eV": 2.84, "polarisation_of_plasmon_and_onset": "along a", "lowest_plasmon_eV": 14.24, "interband_onset_eV": null, "reflectance_percent": {"450 nm": 55, "550 nm": 58, "633 nm": 59, "650 nm": 59}, "permittivity_at_633_nm": {"ε1": 0.85, "ε2": 29}, "interband_ε2": {"0.5 eV": 49, "0.75 eV": 26, "1 eV": 31, "1.25 eV": 33, "1.5 eV": 35, "2 eV": 29, "3 eV": 19, "5 eV": 7.9}, "colour_CIELAB": {"L*": 81, "a*": 1, "b*": 3, "C*": 3}, "sunlight_absorbed_by_an_opaque_piece_percent": 42, "daylight_through_a_10_nm_film_percent": 18, "width_of_hyperbolic_range_eV": 0.0, "absorption_of_a_small_sphere_in_water_um2_per_um3": {"400 to 700 nm": 12, "700 to 1350 nm": 3.6}, "mean_interband_ε2_from_800_to_2500_nm": 33}, "ground_state": {"method": "r²SCAN", "program": "dft", "energy_above_hull_meV_per_atom": 0, "magnetic_order": "none"}, "notes_on_the_results": {"notes": ["The free electrons' plasma energy is 3.17 eV (3.5 along a, 3.1 along b and 2.8 along c). The plasmon is given for light polarised along a, where the crystal conducts best. That polarisation's ε₁ first rises through zero at 0.80 eV, but with an ε₂ of 23 that is too damped to count as a plasmon. The lowest zero that is sharp, or has little loss, is the plasmon at 14.24 eV.", "Up to 8 eV, the mean ε₂ of the transitions between bands has a local peak of 35 at 1.5 eV. For light polarised along a, the ε₂ of the transitions between bands is already over 1 at 0.3 eV, the lowest energy that is looked at, so no onset is given. A clear window, in which it stays under 1 just above the plasmon, is looked for only where the plasmon lies under 5 eV.", "At 633 nm, by axis, ε is −0.08 + 29i along a, −3.7 + 31i along b and 6.3 + 27i along c. Depending on the polarisation, it reflects 60% along a, 63% along b and 55% along c, a contrast of 7 points by the unrounded values.", "The absorption of a small sphere of it in water has no strong, clear peak between 0.5 and 5 eV, but rises to 67 μm² per μm³ by 5 eV. The sphere's plasmon needs ε₁ near −3.5 and a small ε₂.", "From 1.84 eV to 2.32 eV, ε₁ is negative for one polarisation and positive for another, and that is the widest of several such stretches. But to count as hyperbolic it has to be larger in size than ε₂ in both, and no such range is 0.05 eV wide. Within that stretch it comes nearest at 2.03 eV, where ε is −2.2 + 28i along a, −4.8 + 28i along b and 5.1 + 28i along c."]}, "run_times": {"this_property": ["r²SCAN single point with independent-particle optics (14 atoms, 288 k-points, 144-point k-mesh for the optics, 201 bands, k·p interpolation between the k-points): 90 s on 4 vCPUs (AMD EPYC)."]}}